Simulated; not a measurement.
{"formula": "MnCo4Zn2", "space_group": "Cmmm", "property": "orbital make-up of the electronic states", "method": {"name": "r²SCAN, with Löwdin's projections of the states", "program": "our DFT code", "known_error": "In our tests on 61 crystals, our DFT code and VASP agreed within 0.05 eV on a centre and 1 point on a share nine times in ten, but another choice of orbitals often changes a share by 10 to 60% of itself, and typically moves a centre by 0.1 eV, or by 0.3 for an early metal's d and 0.7 for a metal's p."}, "notes": ["Our DFT code projects the states on free atoms' orbitals, made orthogonal by Löwdin's method, and our own script averages over energy, so counts and shares are approximate.", "A shell's centre is the mean energy of the middle 80% of its filled states, over all its element's atoms, and its marks are the means around their 10% and 90% points. Its count includes its share of the bonds, so a formally empty shell has one too.", "In our tests against measurement (in arXiv:1505.05245 and arXiv:2007.11150), r²SCAN put the d states of Zn and Cd 1.6 to 3.2 eV too high.", "Energies are from the Fermi level, and states are counted down to −12 eV, or −17 for Zn 3d. A shell may have gaps between its marks, so its centre is a mean and needn't be a level. Weight in a distant band can pull a mark far out, and the centre too.", "Densities of states are of both spins, and are converged to about 5%, except beside narrow peaks and in dips. Those at the Fermi level are averaged over about 0.1 eV, so beside a steep edge they take in its tail.", "The rest of the states lies in shells that aren't named, such as most elements' outer s, or in no orbital, as between the atoms. Most metals' empty p shells aren't projected on, so their neighbours' counts and shares take in part of that weight.", "The remaining notes are on the crystal's structure and ground state.", "r²SCAN puts the magnetic metals Cr, Fe and Co too low in energy beside many of their compounds, so one that has been made can seem unstable, most of all where that element is among its competing phases.", "r²SCAN can give a metal moments that are too large, or that the real one lacks, and can choose the wrong order."], "values": {"filled_shells": {"Mn 3d": {"electrons_per_atom": 5.8, "centre_eV": -2.36, "lower_mark_eV": -4.6, "upper_mark_eV": -1.0}, "Co 3d": {"electrons_per_atom": 7.8, "centre_eV": -2.83, "lower_mark_eV": -4.8, "upper_mark_eV": -1.1}, "Zn 3d": {"electrons_per_atom": 10.0, "centre_eV": -7.45, "lower_mark_eV": -7.9, "upper_mark_eV": -6.9}}, "states_at_the_fermi_level_per_eV_per_atom": 0.69, "mean_states_per_eV_per_atom_in_ranges_from_the_fermi_level": {"−1.5 to 0 eV": 0.79, "−0.3 to 0 eV": 0.69, "0 to 0.3 eV": 0.59, "0 to 1.5 eV": 0.73}, "shares_at_the_fermi_level_percent": {"Co 3d": 72, "Mn 3d": 8, "the rest": 20}, "states_at_the_fermi_level_per_eV_per_atom_of_its_element": {"Mn 3d": 0.37, "Co 3d": 0.86, "Zn 3d": 0.012}}, "structure": {"cell": {"a": 2.801, "b": 21.91, "c": 2.844}, "sites": [["Mn", "2a", 0, 0, 0], ["Co", "4i", 0, 0.1283, 0], ["Co", "4j", 0, 0.4301, 0.5], ["Zn", "4j", 0, 0.3001, 0.5]], "relaxed_in": "r²SCAN", "starting_structure": "a calculated one from the Alexandria database"}, "ground_state": {"method": "r²SCAN", "program": "our DFT code", "energy_above_hull_meV_per_atom": 86, "magnetic_order": "ferromagnetic"}, "notes_on_the_results": {"notes": ["Within 1.5 eV of the Fermi level the density of states, per eV and atom and averaged over about 0.1 eV, is highest (1.31) at the lower end of that range. Within 1.5 eV of the Fermi level it is lowest (0.32) at −0.45 eV."]}, "run_times": {"this_property": ["Our DFT code, r²SCAN single point with density of states (7 atoms, 2,028 k-points, 13,248-point k-mesh for the density of states, spin-polarised): 4.4 min on 16 vCPUs (AMD EPYC)."]}}